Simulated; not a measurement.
{"formula": "La2IrPd3In2", "space_group": "P3m1", "property": "plasma frequency and Fermi velocity", "method": {"name": "r²SCAN", "program": "The DFT code and BoltzTraP2 26.3.1", "known_error": "In our tests on 28 metals, its plasma frequencies missed the measured ones by 13% in the median and were mostly too high, most of all in the magnets Fe and FeSn, at 1.7 and 2.6 times the measured."}, "notes": ["BoltzTraP2 interpolated the bands from 396 irreducible k-points. The sums over the Fermi surface are at 300 K, without spin–orbit coupling. The plasma frequency is Drude's, unscreened. All electrons are taken to have one mean free path λ, which isn't calculated. Correlations that make electrons heavier are left out."], "structure": {"cell": {"a": 4.631, "c": 9.445}, "sites": [["La", "1a", 0, 0, 0], ["La", "1b", "1/3", "2/3", 0.4854], ["Ir", "1a", 0, 0, 0.3144], ["Pd", "1a", 0, 0, 0.675], ["Pd", "1b", "1/3", "2/3", 0.1596], ["Pd", "1b", "1/3", "2/3", 0.8206], ["In", "1c", "2/3", "1/3", 0.2549], ["In", "1c", "2/3", "1/3", 0.7463]], "relaxed_in": "r²SCAN", "starting_structure": "a calculated one from the Open Quantum Materials Database"}, "values": {"plasma_frequency_eV": 3.94, "rms_fermi_velocity_1e5_m_per_s": 5.33, "resistivity_times_mean_free_path_1e-16_ohm_m2": 17.7, "lowest_plasma_frequency_eV": 2.71, "highest_plasma_frequency_eV": 4.43, "resistivity_times_mean_free_path_along_best_axis_1e-16_ohm_m2": 14.4, "resistivity_times_mean_free_path_along_worst_axis_1e-16_ohm_m2": 32.4}, "ground_state": {"method": "r²SCAN", "program": "dft", "energy_above_hull_meV_per_atom": 49, "magnetic_order": "none"}, "notes_on_the_results": {"notes": ["The plasma frequency is 4.43 eV in the ab plane and 2.71 along c, with a root mean square of 3.94. On their own k-mesh, these sums have 0.46 states per eV and atom at the Fermi level.", "The resistivity times λ is 14.4 × 10⁻¹⁶ Ω m² in the ab plane and 32.4 along c, with a harmonic mean of 17.7."]}, "run_times": {"this_property": ["r²SCAN single point with band energies (8 atoms, 375 k-points, bands at 58 k-points): 29 s on 4 vCPUs (AMD EPYC).", "r²SCAN single point with band energies, 4 runs (8 atoms, 375 k-points): from 12 s (bands at 136 k-points) to 34 s (bands at 320 k-points) on 16 vCPUs (AMD EPYC), summing to 97 s.", "BoltzTraP2, band interpolation and Boltzmann transport, 3 runs (8 atoms, 5 bands): from 4 s (58 irreducible k-points) to 5 s (396 irreducible k-points) on 4 vCPUs (AMD EPYC), summing to 14 s.", "Together these used 29 vCPU-minutes."]}}